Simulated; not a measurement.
{"formula": "K7CaGd2B15O30", "space_group": "R32", "property": "Bader charges", "method": {"name": "r²SCAN, with Bader's analysis of the density", "program": "our DFT code", "known_error": "In our tests on over 100 crystals, our DFT code's and VASP's mean charges of an element differed by 0.01 e in the median, and by about 0.3 e at most, in perchlorates, where our DFT code's match a calculation with all the electrons."}, "notes": ["Sites are numbered by element in the order of the structure's list, and are given only where an element's atoms differ by 0.05 e or more.", "A Bader charge is not an oxidation state: in a salt it's usually smaller, and in an alloy it also counts how the atoms share the space.", "Our own script averages the atoms' charges, and gives any maximum of the density on a bond between two like atoms of a non-metal or metalloid to those atoms.", "The remaining notes are on the crystal's structure and ground state.", "The gap in r²SCAN is typically 20 to 30% too narrow, by our tests.", "r²SCAN can choose the wrong magnetic order, or give one to a crystal that really has none."], "caution": "The crystal's structure or ground state is in some doubt; see the notes after the results.", "values": {"mean_charges_e": {"K": 0.89, "Ca": 1.65, "Gd": 2.26, "B": 2.42, "O": -1.62}, "charges_of_unlike_sites_e": {"O1": -1.64, "O2": -1.66, "O3": -1.64, "O4": -1.58, "O5": -1.59}, "mean_basin_volumes_Å3": {"K": 20.9, "Ca": 12.4, "Gd": 15.0, "B": 1.6, "O": 17.7}}, "structure": {"cell": {"a": 13.43, "c": 14.934}, "sites": [["K", "3a", 0, 0, 0], ["K", "9d", 0.4967, 0, 0], ["K", "9e", 0.4687, 0, 0.5], ["Ca", "3b", 0, 0, 0.5], ["Gd", "6c", 0, 0, 0.2768], ["B", "9d", 0.7529, 0, 0], ["B", "18f", 0.0801, 0.5626, 0.2741], ["B", "18f", 0.0972, 0.8679, 0.1385], ["O", "18f", 0.0061, 0.8206, 0.0796], ["O", "18f", 0.0122, 0.4971, 0.2018], ["O", "18f", 0.0286, 0.5928, 0.3407], ["O", "18f", 0.0569, 0.1659, 0.2022], ["O", "18f", 0.0685, 0.1426, 0.6119]], "relaxed_in": "r²SCAN", "starting_structure": "a measured one from the Crystallography Open Database"}, "ground_state": {"method": "r²SCAN", "program": "our DFT code", "energy_above_hull_meV_per_atom": 6, "magnetic_order": "ferromagnetic", "kind_of_order_is_decided_in_this_method": false}, "notes_on_the_results": {"notes": ["The basins leave out 4% of the cell, where the density is under 0.001 electrons per bohr³.", "The remaining notes are on the crystal's structure and ground state.", "The magnetic order is undecided, since the lowest states are too close to rank with confidence."]}, "run_times": {"this_property": ["Our DFT code, r²SCAN single point with Bader charges (55 atoms, 54 k-points, spin-polarised): 2.4 min on 16 vCPUs (AMD EPYC)."]}}